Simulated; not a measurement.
{"formula": "LaMg11Ag", "space_group": "C2/m", "property": "surface energy and work function", "of": {"face": "(0 0 1)", "terminations": ["2 Mg, with 2 Mg at 1.00 Å and MgAg at 2.03 Å beneath it as cut", "LaMg2, with 2 Mg at 1.59 Å beneath it as cut"]}, "method": {"name": "r²SCAN on a slab", "program": "dft", "known_error": "In our r²SCAN tests, work functions were 0.2 eV too low on average and up to 0.7 (37 faces of 16 crystals), and five elements' mean surface energies within 21% of measurement; compounds' are untested."}, "notes": ["The surface stress is rough: in our test on one face of a metal, it went from 0.8 to 1.9 N/m with the mesh and the thickness.", "The cut breaks 24.0 Mg–Mg (2.99 to 3.19 Å), 16.8 La–Mg (3.60 to 3.88 Å) and 2.4 La–Ag (3.92 Å) bonds per nm², for the two new faces together.", "The slab's two sides differ, so its energy and stress are their means, and any pair of numbers is in the order of the terminations.", "The slab is bare and stoichiometric. A learned potential (PET-OMat) chose its cut and starting positions, from which r²SCAN relaxed it, with its middle held. A reconstruction may have been missed, and no other thickness was tried."], "structure": {"cell": {"a": 5.746, "b": 14.529, "c": 7.755, "beta": 110.81}, "sites": [["La", "2a", 0, 0, 0], ["Mg", "2c", 0, 0, 0.5], ["Mg", "4e", 0.25, 0.25, 0], ["Mg", "8j", 0.1011, 0.3949, 0.2196], ["Mg", "8j", 0.1814, 0.1732, 0.3571], ["Ag", "2d", 0, 0.5, 0.5]], "relaxed_in": "r²SCAN", "starting_structure": "a calculated one from the Alexandria database", "slab": {"atoms": 26, "thickness_A": 14.5, "surface_cell": {"a": 5.75, "b": 7.81, "gamma": 111.6}}}, "values": {"mean_surface_energy_J_per_m2": 0.95, "work_function_eV": [3.52, 3.3], "mean_tensile_surface_stress_averaged_over_directions_N_per_m": 0.6, "outer_atoms_move_out_from_slab_middle_A": [{"Mg": -0.13}, {"La": -0.26, "Mg": 0.07}]}, "ground_state": {"method": "r²SCAN", "program": "dft", "energy_above_hull_meV_per_atom": 0, "magnetic_order": "none"}, "notes_on_the_results": {"notes": ["Another cut of this face gives 0.92 J/m².", "Another cut of this face gives 0.93 J/m², as the mean of its two sides."]}, "run_times": {"this_property": ["The learned potential PET-OMat, first guess at the structure, which DFT may not use (13 atoms): 10 s on 4 vCPUs (AMD EPYC).", "The learned potential PET-OMat, screening and relaxations of candidate slabs, 3 runs (at most 112 atoms): from 65 s (1 face) to 5.6 min (13 faces) on 16 vCPUs, summing to 7.8 min.", "r²SCAN relaxation in a fixed cell, 7 runs (cell with vacuum): from 36 s (26 atoms, 49 k-points, 4 steps) to 2.2 min (39 atoms, 25 k-points, 4 steps) on 16 vCPUs, summing to 8.0 min.", "r²SCAN single point, 11 runs: from 19 s (13 atoms, 900 k-points) to 69 s (39 atoms, 49 k-points, cell with vacuum) on 16 vCPUs (AMD EPYC), summing to 7.5 min.", "Together these used 6.2 vCPU-hours.", "These runs were for 7 cuts of its faces together."]}}